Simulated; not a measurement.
{"formula": "CsAg2Br2Cl", "space_group": "Cmcm", "property": "Bader charges", "method": {"name": "r²SCAN+rVV10, with Bader's analysis of the density", "program": "our DFT code", "known_error": "In our tests on over 100 crystals, our DFT code's and VASP's mean charges of an element differed by 0.01 e in the median, and by about 0.3 e at most, in perchlorates, where our DFT code's match a calculation with all the electrons."}, "notes": ["A Bader charge is not an oxidation state: in a salt it's usually smaller, and in an alloy it also counts how the atoms share the space.", "Our own script averages the atoms' charges, and gives any maximum of the density on a bond between two like atoms of a non-metal or metalloid to those atoms.", "The remaining notes are on the crystal's structure and ground state.", "r²SCAN+rVV10 puts Cu's and Ag's filled d levels too high, so such a compound's gap is typically 1 to 2 eV too narrow, and can close."], "structure": {"cell": {"a": 10.578, "b": 12.245, "c": 5.796}, "sites": [["Cs", "4c", 0, 0.2022, 0.25], ["Ag", "8e", 0.3232, 0, 0], ["Br", "8g", 0.1988, 0.8555, 0.25], ["Cl", "4c", 0, 0.607, 0.25]], "relaxed_in": "r²SCAN+rVV10", "starting_structure": "a calculated one from the Alexandria database"}, "values": {"mean_charges_e": {"Cs": 0.86, "Ag": 0.46, "Br": -0.58, "Cl": -0.63}, "mean_basin_volumes_Å3": {"Cs": 38.8, "Ag": 22.1, "Br": 37.4, "Cl": 27.3}}, "ground_state": {"method": "r²SCAN+rVV10", "program": "our DFT code", "energy_above_hull_meV_per_atom": 36, "magnetic_order": "none"}, "run_times": {"this_property": ["Our DFT code, r²SCAN+rVV10 single point with Bader charges (12 atoms, 120 k-points): 36 s on 4 vCPUs (Intel Xeon)."]}}